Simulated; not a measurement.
{"formula": "VSe5", "space_group": "Cmcm", "property": "lattice thermal conductivity", "of": {"temperature_K": 300}, "method": {"name": "the phonons' Boltzmann equation with three-phonon, four-phonon and isotope scattering but none by electrons or spins, and wave-like tunnelling between branches, on forces from r²SCAN+rVV10", "program": "The DFT code, phono3py 4.13 and FourPhonon 1.3, with our own scripts for the force constants", "known_error": "In our test of r²SCAN+rVV10 near 300 K on 14 crystals of layers or chains, and none of molecules, it was typically a factor of 1.4 from the measured value, and mostly too high. None of those was a metal or a magnet, or held hydrogen."}, "notes": ["The conductivity is a mean over directions, for the perfect lattice as it is at 0 K, whether or not that survives to this temperature.", "The force constants were fitted to the forces in 30 randomly displaced supercells, without the long-range forces of Born charges, which need a gap.", "Across weak bonds the value is the least sure: in three layered crystals, other random supercells moved it by 11 to 24%, and the ratio of the best direction to the worst by up to 37%.", "The strongest bonds set the cubic forces' share, which says little of a loosely held atom.", "The carriers' medians are weighted by the heat that each mode carries, and that of the free path needn't be the product of the other two. These medians follow whichever modes still carry the heat, so more scattering can raise them.", "The carriers' speed along a direction is only its part that way, and the figures that name no direction are of the mean.", "Branches are counted from the lowest at each wavevector.", "The phonons' mesh has 750 wavevectors, and a listed mode's share of the heat is that of all its equivalent wavevectors together. The modes nearest Γ also stand for the longer waves that the mesh misses, so their shares, and those of the lowest frequencies, depend on the mesh.", "Tunnelling between branches is in the conductivity, and is left out of the shares of the heat and of the medians.", "The grains' walls are taken to scatter every phonon. The values by axis within one grain have the bulk crystal's tunnelling.", "An element's sites are numbered in the order in which the structure lists them.", "The heat capacity and the diffusivity too are the vibrations' alone.", "The supercells' electrons are smeared by 0.2 eV, which weakens any anomaly that comes from the Fermi surface.", "Wavevectors q are in the reciprocal axes of the conventional cell. After ≡ comes the shortest equivalent one.", "The remaining notes are on the crystal's structure and ground state.", "r²SCAN+rVV10 can give a metal moments that are too large, or that the real one lacks, and can choose the wrong order."], "caution": "Some of these results are doubtful; see the notes after them.", "structure": {"cell": {"a": 3.553, "b": 13.451, "c": 11.98}, "sites": [["V", "4c", 0, 0.1847, 0.25], ["Se", "4c", 0, 0.8238, 0.25], ["Se", "8f", 0, 0.2842, 0.0661], ["Se", "8f", 0, 0.4289, 0.6546]], "relaxed_in": "r²SCAN+rVV10", "starting_structure": "a calculated one from the Alexandria database"}, "values": {"conductivity_W_per_m_K": 4.5, "conductivity_by_axis_W_per_m_K": {"a": 8.6, "b": 1.1, "c": 3.7}, "isotopically_pure_conductivity_W_per_m_K": 4.6, "conductivity_in_100_nm_grains_W_per_m_K": 3.4, "conductivity_by_axis_within_one_100_nm_grain_W_per_m_K": {"a": 6.8, "b": 0.56, "c": 2.9}, "frequency_below_which_heat_is_carried_in_100_nm_grains_cm-1": {"50%": 63, "90%": 124}, "percent_of_heat_by_the_lowest_three_branches_in_100_nm_grains": 39, "lattice_thermal_diffusivity_mm2_per_s": 2.7, "isochoric_heat_capacity_MJ_per_m3_K": 1.64, "heat_carriers": {"median_free_path_nm": 23, "median_speed_km_per_s": 1.9, "median_lifetime_ps": 11, "percent_of_heat_capacity_that_carries_half_the_heat": 3.9}, "heat_carriers_along_the_best_direction": {"median_speed_km_per_s": 1.8, "median_lifetime_ps": 9.9, "percent_of_heat_capacity_that_carries_half_the_heat": 3.4}, "heat_carriers_along_the_worst_direction": {"median_speed_km_per_s": 1.5, "median_lifetime_ps": 39, "percent_of_heat_capacity_that_carries_half_the_heat": 0.09}, "frequency_below_which_heat_is_carried_cm-1": {"50%": 53, "90%": 116}, "percent_of_heat_by_frequency_cm-1": {"0 to 20": 11, "20 to 40": 27, "40 to 60": 19, "60 to 80": 13, "80 to 100": 13, "100 to 120": 9, "120 to 140": 4, "140 to 160": 2, "over 160": 4}, "percent_of_heat_by_branch": {"1": 18, "2": 16, "3": 14, "4": 10, "5": 7, "6": 5, "7 to 36": 30}, "modes_that_carry_the_most_heat": [{"branch": 3, "at": "q = (1/15, 1/5, 0)", "equivalent_wavevectors": 4, "frequency_cm-1": 30, "speed_km_per_s": 4.2, "lifetime_ps": 40, "percent_of_heat": 2.2}, {"branch": 3, "at": "q = (1/15, 0, 0)", "equivalent_wavevectors": 2, "frequency_cm-1": 29, "speed_km_per_s": 4.4, "lifetime_ps": 41, "percent_of_heat": 1.6}, {"branch": 3, "at": "q = (0, 1/5, 0)", "equivalent_wavevectors": 2, "frequency_cm-1": 13, "speed_km_per_s": 2.5, "lifetime_ps": 130, "percent_of_heat": 1.1}, {"branch": 4, "at": "q = (1/15, 1/5, 1/5)", "equivalent_wavevectors": 8, "frequency_cm-1": 38, "speed_km_per_s": 3.6, "lifetime_ps": 15, "percent_of_heat": 1.1}, {"branch": 3, "at": "q = (1/15, 2/5, 0)", "equivalent_wavevectors": 4, "frequency_cm-1": 32, "speed_km_per_s": 3.7, "lifetime_ps": 32, "percent_of_heat": 1.0}, {"branch": 1, "at": "q = (0, 1/5, 1/5)", "equivalent_wavevectors": 4, "frequency_cm-1": 12, "speed_km_per_s": 2.3, "lifetime_ps": 67, "percent_of_heat": 1.0}, {"branch": 2, "at": "q = (0, 1/5, 0)", "equivalent_wavevectors": 2, "frequency_cm-1": 7, "speed_km_per_s": 1.3, "lifetime_ps": 370, "percent_of_heat": 0.9}, {"branch": 2, "at": "q = (0, 1/5, 1/5)", "equivalent_wavevectors": 4, "frequency_cm-1": 15, "speed_km_per_s": 2.2, "lifetime_ps": 61, "percent_of_heat": 0.8}], "heat_capacity_weighted_anharmonic_linewidth_percent_of_frequency": 1.8, "cubic_forces_at_classical_thermal_displacements_percent_of_harmonic": 17, "four_phonon_percent_of_heat_carrying_phonons_scattering": 7, "tunnelling_percent_of_conductivity": 3}, "ground_state": {"method": "r²SCAN+rVV10", "program": "dft", "energy_above_hull_meV_per_atom": 15, "magnetic_order": "antiferromagnetic"}, "notes_on_the_results": {"notes": ["The forces are those of the antiferromagnetic state that was calculated, at 0 K. Its spins then have less symmetry than the crystal, so the fit averages the force constants over their domains, and misses the harmonic forces by 3.6%. Heat that the spins carry is left out, and so is their scattering of phonons. That scattering would lower the lattice's part, above all where the spins are disordered.", "In r²SCAN+rVV10 the crystal has no gap, or one of under 0.1 eV. Heat that electrons carry, which is most of a good metal's, is left out, and so is their scattering of phonons. In our test, InAs, InSb and black phosphorus, whose calculated gaps are under 0.1 eV, came within 13% of their measured conductivities. Cu, TiC and θ-TaN came within 15% of the lattice's part in published calculations that have that scattering, but W was 4 times as high. Al was about 2 to 3.5 times as high as published even without it. TiN, HfN, TaC and NbC, which were checked for their high values, were 4 to 9 times as high as published lattice parts.", "The conductivity would be 8% higher without four-phonon scattering, and 5% lower in the relaxation-time approximation.", "Our own correction for the longest sound waves, which phono3py's mesh samples poorly, gives 6% of the conductivity.", "Tunnelling isn't calculated again for the mean values without four-phonon scattering, with one isotope of each element and in grains, but is held at 0.12 W/(m K).", "By the fitted force constants, the lowest optical mode at Γ is 32 cm⁻¹, with 100% of its kinetic energy on Se (49% on Se2 and 36% on Se3); and the lowest mode of the waves that double the cell, at the zone-boundary point q = (1, 0, 0) ≡ (0, 1, 0), is 9 cm⁻¹, moving the atoms mostly along c, with 88% of its kinetic energy on Se (43% on Se3 and 33% on Se2) and 12% on V. Under 40 cm⁻¹ the fit can be off by tens of cm⁻¹, and can hide a weak instability.", "In its harmonic spectrum, by frozen waves, a mode at Γ or on the zone's boundary is too soft, beside the calculation's noise, to be sure of its frequency or that it's real.", "The remaining notes are on the crystal's structure and ground state.", "In its magnetic order, a distortion shifts atoms by up to 0.02 Å, which is averaged out in the structure that is given.", "The ground state's bands, in r²SCAN+rVV10, touch or overlap only slightly, and that functional can close a real gap."]}, "run_times": {"this_property": ["Drawing of randomly displaced supercells: 4 s on 4 vCPUs (AMD EPYC).", "r²SCAN+rVV10 single point, 24 runs (spin-polarised): from 2.8 min (192 atoms, 2×2×2 k-mesh) to 15 min (240 atoms, 2×2×2 k-mesh) on 32 vCPUs, summing to 3.0 h.", "r²SCAN+rVV10 single point, 10 runs (spin-polarised): from 3.4 min (144 atoms, 2×2×2 k-mesh) to 4.6 min (144 atoms, 8 k-points) on 16 vCPUs (AMD EPYC), summing to 40 min.", "phono3py and FourPhonon, phonon Boltzmann transport with three-phonon scattering and randomly sampled four-phonon processes, after a fit of force constants to given forces (12 atoms, 750 three-phonon q-points): 4.5 min on 16 vCPUs (AMD EPYC).", "Together these used 107 vCPU-hours."]}}